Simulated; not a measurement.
{"title": "On amorphous HfF₄, one Hf atom takes 1 PMe₃", "sort": "ligand addition", "process": "A model of a step in thermal atomic layer etching. Materials and reagents are varied systematically, so this pair needn't be a known or workable etch.", "surface": "amorphous HfF₄. The reacting atom is one of the top Hf atoms, chosen for its low coordination. It starts with 6 F as neighbours, of which 2 F are terminal.", "notation": "Each energy is that of its equation's right side less the left, so it's negative where energy is released. What isn't in square brackets is a gas. PMe₃ is trimethylphosphine.", "series": [{"series": "On fluorides and fluorinated surfaces, a metal atom takes 1 PMe₃", "what_changes": "the surface", "here": "amorphous HfF₄"}, {"series": "On surfaces of HfF₄, a metal atom takes 1 PMe₃", "what_changes": "the face or the site", "here": "amorphous HfF₄"}, {"series": "On amorphous HfF₄, one Hf atom takes 1 of a neutral base", "what_changes": "the ligand", "here": "PMe₃"}, {"series": "On amorphous HfF₄, one Hf atom takes one PMe₃ after another", "what_changes": "their number", "here": 1}], "method": {"slab": "The slab is the lowest of 16 melts that were quenched within about 25 ps by the learned potential PET-MAD with D3(BJ). Both its sides were relaxed in r²SCAN+rVV10 before its lowest atoms were held. For this record DFT relaxed all but the 41 held atoms of the slab's 105 (Hf₂₁F₈₄), in a periodic cell of 11.80 by 11.80 Å at 90° (1.39 nm²) that is 30 Å high.", "dft": "Plane-wave PAW DFT in our DFT code, with a cutoff of 570 eV (around which the plane waves fade out), the Γ point alone, Gaussian smearing of 0.02 eV and a dipole correction. Each gas is one molecule in a box, at the same cutoff. Structures were converged on r²SCAN+rVV10's own forces, to 0.03 eV/Å unless a doubt says otherwise, by our optimiser, in which a learned potential only chooses the next point. Each energy is then a single point with a search for lower electronic states, magnetic ones included. The values in HSE06-D3(BJ), rev-vdW-DF2, RPBE and ωB97M-V are such single points on r²SCAN+rVV10's structures, and not those methods' own minima or saddles. RPBE has no dispersion term, so can put a state that dispersion binds, as it does a large adsorbed molecule, far too high.", "search": "Each changed surface was searched with the potential PET-MAD-S 1.6, learned from r²SCAN without spin, with D3(BJ) added, in 144 to 480 relaxations from random starts, short hot dynamics, ligands placed anew and hops of anions. Only forms in which every ligand is whole and bonded to the reacting atom, and no other metal atom has moved by over 1.6 Å, were counted. Those counts include a deeper search, from new starts and with more moves of anions, for the surface without its Hf atom and 4 F. Molecules' shapes and spins were searched with the learned potential OrbMol-v2. DFT relaxed the lowest one or few of each, and its own lowest is given. A lower form may exist."}, "known_errors": ["This sort of step hasn't been checked against measurements on surfaces.", "A search with twice the effort and another seed led DFT to a form of one of the changed surfaces over 0.1 eV lower in 11 of 46 repeated cases (by up to 1.33 eV). Those repeats were made without any deeper search. On halides, slabs with 1.5 to 2.1 times the atoms changed 12 cases' energies by 0.076 eV on average (2.1% of their mean size), and by at most 0.22. VASP, on the same structures and where it found the same total moments, changed 26 cases' energies by 0.035 eV on average (1.3% of their mean size), and by at most 0.18. A finer k-mesh changed 24 cases' energies by 0.007 eV on average (0.2% of their mean size), and by at most 0.08.", "With two or more ligands on the atom, one search alone can miss a far lower form. ", "Molecules and crystals passed our check of the changes between like cases, against measured or tabulated enthalpies, which include the vibrations that these energies lack. r²SCAN+rVV10's mean errors, with their shares of the enthalpies' mean size, were 0.17 eV (5%) for 19 sublimations of halides, 0.10 eV (9%) for 13 gaseous dimers and adducts, 0.31 eV (33%) for 9 gas reactions that each exchange two to four F for Cl (half of it from InF₃ alone) and 0.33 eV (35%) for 4 reactions that form gaseous acetylacetonates. In the first two groups its values mostly lie above the enthalpies. On r²SCAN+rVV10's structures the four shares were 4, 8, 50 and 52% in HSE06-D3(BJ); 11, 10, 39 and 46% in rev-vdW-DF2; 43, 42, 41 and 53% in RPBE; 4, 5, 35 and 24% in ωB97M-V.", "Energies are electronic ones, extrapolated to no smearing, with no zero-point, thermal or entropy terms and no spin–orbit coupling. They hold for this slab and coverage, and the slab's size wasn't varied for this case.", "These are differences between minima. No barrier was calculated, nor any decomposition of the ligands, and each gas is the one written molecule, though some would condense or form larger ones."], "doubts": ["An amorphous surface has many unlike sites, and this is one site of one small model."], "values": [{"quantity": "energy to take up the last ligand", "definition": "[the starting surface] + PMe₃ → [the surface with 1 PMe₃ on its Hf atom]", "eV": {"r²SCAN+rVV10": -1.62, "HSE06-D3(BJ)": -1.64, "rev-vdW-DF2": -1.39, "RPBE": -0.65, "ωB97M-V": -1.54}, "agreement": "The 4 methods with dispersion agree on the sign, and span 0.25 eV, or 15% of r²SCAN+rVV10's value. RPBE, without dispersion, has the same sign as r²SCAN+rVV10."}, {"quantity": "energy for the atom to leave with its ligands", "definition": "[the surface with 1 PMe₃ on its Hf atom] → [the surface without its Hf atom and 4 F] + HfF₄(PMe₃)", "eV": {"r²SCAN+rVV10": 3.63, "HSE06-D3(BJ)": 3.39, "rev-vdW-DF2": 2.77, "ωB97M-V": 3.66}}, {"quantity": "energy for the atom to leave as its plain halide", "definition": "[the starting surface] → [the surface without its Hf atom and 4 F] + HfF₄", "eV": {"r²SCAN+rVV10": 3.0, "HSE06-D3(BJ)": 2.72, "rev-vdW-DF2": 2.23, "ωB97M-V": 3.05}}, {"quantity": "energy of the whole removal from this site", "definition": "[the starting surface] + PMe₃ → [the surface without its Hf atom and 4 F] + HfF₄(PMe₃)", "eV": {"r²SCAN+rVV10": 2.0, "HSE06-D3(BJ)": 1.75, "rev-vdW-DF2": 1.38, "ωB97M-V": 2.12}}], "states": {"about": "All of these are r²SCAN+rVV10's, unless a key names another method. An atom's number is its place in the cell, and a bonded neighbour is any atom within about 1.3 times the sum of the covalent radii. A slab's gap and edges are those of the whole thin slab at its k-points, surface states and underside included, so they aren't the material's own. Where a molecule has no bound empty level, its LUMO is a state of its box. The dipole is the whole cell's, and is positive where its positive end is on top. Numbers differ from state to state. Positions are those of the reacting atom, its ligands and their bonded neighbours, or of the atoms around a vacancy, with the vacuum along +z.", "each": [{"state": "the starting surface", "formula": "Hf₂₁F₈₄", "bonded_neighbours_Å": {"Hf101": "F58 1.88, F29 1.88, F81 2.06, F43 2.08, F40 2.08, F64 2.14"}, "bonds_that_tie_it_to_the_surface_Å": {"Hf101": [2.06, 2.08, 2.08, 2.14]}, "bader_charges_e": {"Hf101": 2.89}, "gap_eV": {"r²SCAN+rVV10": 6.51, "HSE06-D3(BJ)": 8.09}, "band_edges_from_the_vacuum_eV": {"r²SCAN+rVV10": {"highest_filled": -10.42, "lowest_empty": -3.9}, "HSE06-D3(BJ)": {"highest_filled": -11.54, "lowest_empty": -3.45}}, "dipole_e_Å": 0.31, "positions_Å": "F29 11.54 6.23 16.30; F40 10.16 8.56 15.70; F43 10.86 7.35 13.63; F58 8.60 5.91 16.45; F64 8.46 6.97 13.86; F81 10.44 4.86 14.20; Hf101 9.96 6.53 15.32"}, {"state": "the surface with 1 PMe₃ on its Hf atom", "formula": "Hf₂₁PC₃H₉F₈₄", "other_starts_relaxed_by_dft_lie_higher_by_eV": [0.0, 0.0, 0.02], "bonded_neighbours_Å": {"Hf101": "F29 1.90, F58 1.92, F43 2.11, F64 2.12, F81 2.15, F40 2.20, P106 2.72"}, "bonds_that_tie_it_to_the_surface_Å": {"Hf101": [2.11, 2.12, 2.15, 2.2]}, "ligands'_bonds_to_metal_atoms_Å": ["PMe₃: P106–Hf101 2.72"], "rise_from_its_starting_place_Å": 0.01, "bader_charges_e": {"Hf101": 2.79, "P106": 1.69, "sum over the ligands": 0.24}, "gap_eV": {"r²SCAN+rVV10": 4.44, "HSE06-D3(BJ)": 5.49}, "band_edges_from_the_vacuum_eV": {"r²SCAN+rVV10": {"highest_filled": -6.98, "lowest_empty": -2.54}, "HSE06-D3(BJ)": {"highest_filled": -7.58, "lowest_empty": -2.09}}, "dipole_e_Å": 1.26, "positions_Å": "F29 11.37 6.13 16.38; F40 10.14 8.57 15.61; F43 10.93 7.21 13.73; F58 8.59 4.98 15.66; F64 8.46 7.09 13.84; F81 10.63 4.81 14.16; Hf101 9.82 6.42 15.33; P106 8.70 6.98 17.75; C107 6.94 6.59 17.91; C108 9.52 5.84 18.91; C109 8.92 8.63 18.46; H110 6.76 5.59 17.52; H111 6.64 6.63 18.96; H112 6.34 7.30 17.34; H113 10.59 6.04 18.93; H114 9.36 4.82 18.56; H115 9.10 5.95 19.91; H116 8.57 8.65 19.50; H117 9.97 8.91 18.43; H118 8.34 9.35 17.88"}, {"state": "PMe₃", "formula": "PC₃H₉", "bader_charges_e": {"P1": 1.6}}, {"state": "the surface without its Hf atom and 4 F", "formula": "Hf₂₀F₈₀", "other_starts_relaxed_by_dft_lie_higher_by_eV": [0.06, 0.06, 0.12, 0.28], "bonded_neighbours_Å": {"F39": "Hf86 2.06, Hf93 2.19", "F60": "Hf91 1.89", "Hf86": "F40 1.87, F39 2.06, F75 2.07, F38 2.09, F29 2.10, F41 2.11, F4 2.19", "Hf85": "F17 2.03, F23 2.03, F69 2.04, F49 2.05, F10 2.07, F77 2.08, F63 2.14", "Hf91": "F60 1.89, F30 1.95, F72 2.06, F28 2.10, F66 2.12, F59 2.15, F26 2.18", "F54": "Hf88 1.89", "F77": "Hf85 2.08, Hf99 2.17", "Hf88": "F34 1.89, F54 1.89, F79 2.11, F19 2.13, F64 2.19, F72 2.19, F8 2.30"}, "gap_eV": {"r²SCAN+rVV10": 6.17, "HSE06-D3(BJ)": 7.77}, "dipole_e_Å": 0.2, "positions_Å": "F39 10.83 -3.71 14.05; F54 17.35 -6.09 15.37; F60 8.37 -4.95 13.74; F77 12.93 -8.37 13.70; Hf85 11.38 -7.84 12.42; Hf86 11.46 -1.85 14.67; Hf88 15.67 -5.58 14.66; Hf91 7.07 -4.49 12.45"}, {"state": "HfF₄(PMe₃)", "formula": "HfPC₃H₉F₄", "bonded_neighbours_Å": {"Hf1": "F3 1.91, F4 1.91, F2 1.91, F5 1.91, P6 2.83"}, "bader_charges_e": {"Hf1": 2.74, "F2": -0.72, "F3": -0.72, "F4": -0.72, "F5": -0.72, "P6": 1.66}, "homo_lumo_gap_eV": {"r²SCAN+rVV10": 5.92, "HSE06-D3(BJ)": 6.71}, "positions_Å": "Hf1 7.50 7.55 8.89; F2 8.72 6.52 7.84; F3 6.12 6.25 9.13; F4 7.96 7.85 10.72; F5 6.50 8.91 8.00; P6 9.54 9.46 8.54; C7 11.17 8.98 9.19; C8 9.89 9.89 6.80; C9 9.23 11.07 9.32; H10 11.49 8.06 8.70; H11 11.08 8.78 10.26; H12 11.92 9.76 9.03; H13 10.68 10.64 6.72; H14 8.98 10.28 6.34; H15 10.18 8.99 6.26; H16 10.04 11.77 9.15; H17 9.10 10.93 10.40; H18 8.30 11.49 8.92"}, {"state": "HfF₄", "formula": "HfF₄", "bonded_neighbours_Å": {"Hf1": "F5 1.89, F2 1.89, F4 1.89, F3 1.89"}, "bader_charges_e": {"Hf1": 2.78, "F5": -0.69}}]}, "run_times": ["r²SCAN+rVV10 relaxation in our DFT code, with the learned potential PET-MAD choosing the steps, 15 runs (100 to 118 atoms): 50 to 438 s each on 16 vCPUs (AMD EPYC, Intel Xeon).", "r²SCAN+rVV10 single point in our DFT code, with a search for lower electronic states, 15 runs (100 to 118 atoms): 89 to 973 s each on 16 vCPUs (AMD EPYC, Intel Xeon).", "search for low forms with the learned potential PET-MAD and D3(BJ), 5 runs (100 to 118 atoms): 1,295 to 3,853 s each on 16 vCPUs (AMD EPYC, Intel Xeon).", "search for low forms with the learned potential PET-MAD and D3(BJ) (105 atoms): 1,984 s on 32 vCPUs (AMD EPYC).", "rev-vdW-DF2 single point in our DFT code, with a search for lower electronic states, 4 runs (100 to 118 atoms): 50 to 252 s each on 16 vCPUs (AMD EPYC, AMD EPYC 9755, Intel Xeon).", "RPBE single point in our DFT code, with a search for lower electronic states, 4 runs (100 to 118 atoms): 32 to 88 s each on 16 vCPUs (AMD EPYC, Intel Xeon).", "HSE06-D3(BJ) single point in our DFT code, with a search for lower electronic states (105 atoms): 20 s on one H200.", "ωB97M-V single point in our DFT code, with a search for lower electronic states (105 atoms): 47 s on one H200.", "HSE06-D3(BJ) single point in our DFT code, with a search for lower electronic states (118 atoms): 22 s on one H100.", "ωB97M-V single point in our DFT code, with a search for lower electronic states (118 atoms): 57 s on one H100.", "search for a molecule's low forms with the learned potential OrbMol-v2, 3 runs (5 to 18 atoms): 16 to 53 s each on 8 vCPUs (AMD EPYC, Intel Xeon).", "r²SCAN+rVV10 relaxation of a molecule in our DFT code, with the learned potential OrbMol-v2 choosing the steps, 3 runs (5 to 18 atoms): 21 to 33 s each on 16 vCPUs (AMD EPYC).", "r²SCAN+rVV10 single point of a molecule in our DFT code, with a search for lower electronic states, 2 runs (5 to 13 atoms): 38 to 57 s each on 8 vCPUs (AMD EPYC).", "rev-vdW-DF2 single point of a molecule in our DFT code, with a search for lower electronic states, 2 runs (5 to 13 atoms): 22 s each on 8 vCPUs (AMD EPYC).", "RPBE single point of a molecule in our DFT code, with a search for lower electronic states, 2 runs (5 to 13 atoms): 11 to 13 s each on 8 vCPUs (AMD EPYC).", "HSE06-D3(BJ) single point of a molecule in our DFT code, with a search for lower electronic states (13 atoms): 32 s on 8 vCPUs (AMD EPYC).", "ωB97M-V single point of a molecule in our DFT code, with a search for lower electronic states (13 atoms): 83 s on 8 vCPUs (AMD EPYC).", "HSE06-D3(BJ) single point in our DFT code, with a search for lower electronic states, 2 runs (100 atoms): 699 to 877 s each on 16 vCPUs (Intel Xeon).", "ωB97M-V single point in our DFT code, with a search for lower electronic states, 2 runs (100 atoms): 3,264 to 3,282 s each on 16 vCPUs (Intel Xeon).", "r²SCAN+rVV10 single point of a molecule in our DFT code, with a search for lower electronic states (18 atoms): 98 s on 16 vCPUs (AMD EPYC).", "rev-vdW-DF2 single point of a molecule in our DFT code, with a search for lower electronic states (18 atoms): 62 s on 16 vCPUs (AMD EPYC).", "RPBE single point of a molecule in our DFT code, with a search for lower electronic states (18 atoms): 60 s on 16 vCPUs (AMD EPYC).", "HSE06-D3(BJ) single point of a molecule in our DFT code, with a search for lower electronic states, 2 runs (5 to 18 atoms): 11 to 13 s each on one H200.", "ωB97M-V single point of a molecule in our DFT code, with a search for lower electronic states (18 atoms): 28 s on one H200.", "ωB97M-V single point of a molecule in our DFT code, with a search for lower electronic states (5 atoms): 17 s on one H100."]}